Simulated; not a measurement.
{"formula": "Ba4PtAu", "space_group": "P4/mmm", "property": "Bader charges", "method": {"name": "r²SCAN, with Bader's analysis of the density", "program": "our DFT code", "known_error": "In our tests on over 100 crystals, our DFT code's and VASP's mean charges of an element differed by 0.01 e in the median, and by about 0.3 e at most, in perchlorates, where our DFT code's match a calculation with all the electrons."}, "notes": ["A Bader charge is not an oxidation state: in a salt it's usually smaller, and in an alloy it also counts how the atoms share the space.", "Our own script averages the atoms' charges, and gives any maximum of the density on a bond between two like atoms of a non-metal or metalloid to those atoms.", "Electrons between the atoms, as in an electride, count as an atom's unless the density has a maximum there.", "The values leave out spin–orbit coupling."], "values": {"mean_charges_e": {"Ba": 1.01, "Pt": -2.12, "Au": -1.92}, "mean_basin_volumes_Å3": {"Ba": 34.2, "Pt": 48.2, "Au": 51.0}}, "structure": {"cell": {"a": 5.503, "c": 7.798}, "sites": [["Ba", "4i", 0, 0.5, 0.2415], ["Pt", "1a", 0, 0, 0], ["Au", "1d", 0.5, 0.5, 0.5]], "relaxed_in": "r²SCAN", "starting_structure": "a calculated one from the Alexandria database"}, "ground_state": {"method": "r²SCAN", "program": "our DFT code", "energy_above_hull_meV_per_atom": 36, "magnetic_order": "none"}, "run_times": {"this_property": ["Our DFT code, r²SCAN single point with Bader charges (6 atoms, 392 k-points): 24 s on 4 vCPUs (Intel Xeon)."]}}